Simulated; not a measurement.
{"formula": "Hf2TiNiCu2Al3", "space_group": "Amm2", "property": "optical response and colour of a metal", "method": {"name": "r²SCAN", "program": "dft", "known_error": "In our tests on 21 metals, its reflectance near 633 nm missed the measured one by 4 percentage points in the median, but by 19 to 28 in copper, TiN and AuAl₂, and in an earlier test by 38 in VN."}, "notes": ["The spectrum is that of independent particles, without local fields or spin–orbit coupling. The free electrons' damping isn't calculated, but taken as 0.1 eV. The transitions between bands are smeared by 0.1 eV, and their lifetimes, which would smooth peaks and dips, are left out.", "A reflectance is a flat surface's at normal incidence, and the colour is that of its mirror reflection in daylight. They and ε are means over polarisations. The film is free-standing and has that mean ε, and the sunlight is AM1.5G. The sphere is far smaller than the wavelength, and a value for a range is a mean over photon energy.", "r²SCAN puts the filled d bands of Cu too high, so any transitions from them begin too low, in a true metal by some tenths of an eV.", "The lowest plasmon is taken as the first energy at which ε₁ rises through zero with an ε₂ under 2, or under 5 if that zero is sharp. The strongest peak of energy loss can lie far higher. Over 8 eV ε₁ often grazes zero, so the plasmon can be many eV wide, and another zero could have counted. Its energy hasn't been tested against measurement."], "structure": {"cell": {"a": 3.911, "b": 11.031, "c": 6.408}, "sites": [["Hf", "4d", 0, 0.2062, 0], ["Ti", "2a", 0, 0, 0.3823], ["Ni", "2a", 0, 0, 0.7832], ["Cu", "4e", 0.5, 0.1636, 0.2938], ["Al", "2b", 0.5, 0, 0.0382], ["Al", "4e", 0.5, 0.1214, 0.6682]], "relaxed_in": "r²SCAN", "starting_structure": "a calculated one from the Open Quantum Materials Database"}, "values": {"unscreened_plasma_energy_of_free_electrons_eV": 2.53, "least_unscreened_plasma_energy_over_polarisations_eV": 1.69, "polarisation_of_plasmon_and_onset": "along a", "lowest_plasmon_eV": 16.54, "interband_onset_eV": null, "reflectance_percent": {"450 nm": 50, "550 nm": 53, "633 nm": 55, "650 nm": 55}, "permittivity_at_633_nm": {"ε1": 0.59, "ε2": 23}, "interband_ε2": {"0.5 eV": 47, "0.75 eV": 55, "1 eV": 43, "1.25 eV": 33, "1.5 eV": 26, "2 eV": 22, "3 eV": 14, "5 eV": 9.5}, "colour_CIELAB": {"L*": 78, "a*": 0, "b*": 3, "C*": 3}, "sunlight_absorbed_by_an_opaque_piece_percent": 43, "daylight_through_a_10_nm_film_percent": 22, "width_of_hyperbolic_range_eV": 0.0, "absorption_of_a_small_sphere_in_water_um2_per_um3": {"400 to 700 nm": 15, "700 to 1350 nm": 4.9}, "mean_interband_ε2_from_800_to_2500_nm": 41}, "ground_state": {"method": "r²SCAN", "program": "dft", "energy_above_hull_meV_per_atom": 19, "magnetic_order": "none"}, "notes_on_the_results": {"notes": ["The free electrons' plasma energy is 2.53 eV (3.6 along a, 1.7 along b and 1.8 along c). The plasmon is given for light polarised along a, where the crystal conducts best. That polarisation's ε₁ first rises through zero at 1.30 eV, but with an ε₂ of 18 that is too damped to count as a plasmon. The lowest zero that is sharp, or has little loss, is the plasmon at 16.54 eV.", "For light polarised along a, the ε₂ of the transitions between bands is already over 1 at 0.3 eV, the lowest energy that is looked at, so no onset is given. A clear window, in which it stays under 1 just above the plasmon, is looked for only where the plasmon lies under 5 eV.", "At 633 nm, by axis, ε is 3.0 + 22i along a, 0.73 + 22i along b and −2.0 + 24i along c. Depending on the polarisation, it reflects 53% along a, 55% along b and 58% along c, a contrast of 5 points.", "The absorption of a small sphere of it in water has no strong, clear peak between 0.5 and 5 eV, but rises to 49 μm² per μm³ by 5 eV. The sphere's plasmon needs ε₁ near −3.5 and a small ε₂.", "From 1.44 eV to 3.08 eV, ε₁ is negative for one polarisation and positive for another, and that is the widest of several such stretches. But to count as hyperbolic it has to be larger in size than ε₂ in both, and no such range is 0.05 eV wide. Within that stretch it comes nearest at 2.64 eV, where ε is 2.8 + 14i along a, −2.9 + 16i along b and −3.9 + 16i along c."]}, "run_times": {"this_property": ["r²SCAN single point with independent-particle optics (9 atoms, 420 k-points, 210-point k-mesh for the optics, 128 bands, k·p interpolation between the k-points): 94 s on 4 vCPUs (AMD EPYC)."]}}